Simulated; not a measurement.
{"formula": "V8Ga4CN3", "space_group": "P-3m1", "property": "plasma frequency and Fermi velocity", "method": {"name": "r²SCAN", "program": "The DFT code and BoltzTraP2 26.3.1", "known_error": "In our tests on 28 metals, its plasma frequencies missed the measured ones by 13% in the median and were mostly too high, most of all in the magnets Fe and FeSn, at 1.7 and 2.6 times the measured."}, "notes": ["BoltzTraP2 interpolated the bands from 1150 irreducible k-points. The sums over the Fermi surface are at 300 K, without spin–orbit coupling. The plasma frequency is Drude's, unscreened. All electrons are taken to have one mean free path λ, which isn't calculated. Correlations that make electrons heavier are left out.", "These are the figures of the magnetic order that is given, and can change much with that order."], "caution": "The crystal's structure or ground state is in some doubt; see the notes after the results.", "structure": {"cell": {"a": 2.891, "c": 25.72}, "sites": [["V", "2d", "1/3", "2/3", 0.0432], ["V", "2d", "1/3", "2/3", 0.2064], ["V", "2d", "1/3", "2/3", 0.5437], ["V", "2d", "1/3", "2/3", 0.708], ["Ga", "2d", "1/3", "2/3", 0.3741], ["Ga", "2d", "1/3", "2/3", 0.8751], ["C", "1a", 0, 0, 0], ["N", "1b", 0, 0, 0.5], ["N", "2c", 0, 0, 0.249]], "relaxed_in": "r²SCAN", "starting_structure": "a calculated one, made by putting other elements into a structure from the Materials Project or the Crystallography Open Database and relaxing it with the learned potential PET-OMat"}, "values": {"plasma_frequency_eV": 2.86, "rms_fermi_velocity_1e5_m_per_s": 2.32, "resistivity_times_mean_free_path_1e-16_ohm_m2": 15.6, "lowest_plasma_frequency_eV": 1.06, "highest_plasma_frequency_eV": 3.42, "resistivity_times_mean_free_path_along_best_axis_1e-16_ohm_m2": 11.2, "resistivity_times_mean_free_path_along_worst_axis_1e-16_ohm_m2": 73.0}, "ground_state": {"method": "r²SCAN", "program": "dft", "energy_above_hull_meV_per_atom": 8, "magnetic_order": "antiferromagnetic"}, "notes_on_the_results": {"notes": ["The plasma frequency is 3.42 eV in the ab plane and 1.06 along c, with a root mean square of 2.86. On their own k-mesh, these sums have 0.68 states per eV and atom at the Fermi level.", "The resistivity times λ is 11.2 × 10⁻¹⁶ Ω m² in the ab plane and 73.0 along c, with a harmonic mean of 15.6.", "The remaining notes are on the crystal's structure and ground state.", "DFT often gives a metal weak moments that the real one lacks, so this one's may not be real.", "In its magnetic order, a distortion shifts atoms by up to 0.01 Å, which is averaged out in the structure that is given."]}, "run_times": {"this_property": ["r²SCAN single point with band energies, 9 runs (32 atoms, 300 k-points, spin-polarised): from 2.0 min (bands at 63 k-points) to 5.2 min (bands at 383 k-points) on 16 vCPUs, summing to 38 min.", "BoltzTraP2, band interpolation and Boltzmann transport, 4 runs (32 atoms, 34 bands): from 8 s (63 irreducible k-points) to 14 s (1,150 irreducible k-points) on 4 vCPUs (AMD EPYC), summing to 40 s.", "Together these used 10 vCPU-hours."]}}